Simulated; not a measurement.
{"material": "Si₀.₇₁₈₇₅Ge₀.₂₈₁₂₅/Si₀.₅Ge₀.₅ on Si₀.₅Ge₀.₅(001)", "family": "junctions of silicon, germanium and tin", "design": {"substrate": "Si0.5Ge0.5", "face": "001", "first": "Si0.71875Ge0.28125", "second": "Si0.5Ge0.5"}, "junction": "Si₀.₇₁₈₇₅Ge₀.₂₈₁₂₅/Si₀.₅Ge₀.₅ on Si₀.₅Ge₀.₅(001)", "substrate": "Si0.5Ge0.5", "face": "001", "method": "VASP. Each layer is strained to the substrate's lattice and relaxed in r²SCAN+rVV10. Its band edges are HSE06's, plus the shift that spin–orbit coupling gives the valence edge in r²SCAN. A superlattice of the two, relaxed in r²SCAN, lines them up. An alloy's conduction edge is the centre of its lowest unfolded valley. Its valence edge comes from the centre of its cell's three top levels, split again by the standard three-band formula, with its parents' calculated splitting under this strain and the cell's own strength of spin–orbit coupling.", "check_against_measurements": {"summary": "Against 19 measured junctions on (001), the barrier for holes missed by 0.10 eV on average, which passed narrowly. Most were measured by only one laboratory each, 17 have pure silicon as one side, and only three differ in tin, by up to 10%. The four barriers for electrons all join silicon to alloys with at most 35% germanium, so those in germanium-rich or tin alloys are unchecked, as are junctions of germanium with its tin alloys, the (110) face and the gaps.", "properties": {"barrier for holes": {"bar": "met", "least_change_taken_as_resolved": "0.2 eV"}, "barrier for electrons": {"bar": "missed, with only four measured junctions against the six needed, though those were 0.05 eV off on average", "least_change_taken_as_resolved": "0.2 eV"}}}, "limits": "The atoms are at rest and the interfaces abrupt. Each layer is taken as coherent and uniform, whether or not it could be grown so. This method's gaps are mostly too small, by up to about 0.3 eV in cubic III–V compounds, 0.5 in cubic II–VI ones and 0.9 in ZnO, so it can close a narrow gap that is really open. Against the centre of the top levels in cells of 256 atoms, in r²SCAN without spin–orbit coupling, an alloy's valence edge was mostly within 0.04 eV, but up to 0.12 too low in alloys of very unlike anions, whose highest, partly localised level lay up to 0.18 above it. The small cell also mixes the valleys, so the conduction edge can lie 0.3 eV above the cell's lowest level, and is then uncertain by about 0.1.", "definition": "A barrier is the step in energy that a carrier meets in passing from the first layer into the second, as the mean of the superlattice's two interfaces. For electrons it is the second layer's conduction edge less the first's, and for holes the first layer's valence edge less the second's.", "barriers_eV": {"HSE06": {"electrons": 0.213, "holes": -0.088}, "HSE06 with spin–orbit coupling": {"electrons": 0.213, "holes": -0.128}}, "alignment_as_calculated": "of type II, with electrons in the first layer and holes in the second, whose edges lie 0.76 eV apart, though its smaller barrier is near enough to zero for the method's error to change the type", "first_layer": {"material": "Si0.71875Ge0.28125", "cell": "one special quasirandom structure of 32 atoms", "unstrained_a_by_Vegards_law_A": 5.493, "mean_strain_in_plane_percent": 0.87, "strain_along_growth_axis_percent": -0.89, "mean_tensile_stress_in_plane_GPa": 1.7, "mean_bond_lengths_A": {"Ge–Ge": 2.432, "Si–Ge": 2.403, "Si–Si": 2.365}, "band_gap_eV": {"HSE06": 0.902, "HSE06 with spin–orbit coupling": 0.883}, "HSE06_valleys_above_conduction_edge_eV": {"Δ": [0.18, 0.18, 0.0], "X": [0.29, 0.26, 0.13], "L": [0.78, 0.77, 0.77, 0.78], "Γ": [2.09]}, "splitting_of_top_two_valence_bands_from_its_parents_under_this_strain_eV": 0.09, "small_cells_own_highest_level_above_the_valence_edge_eV": 0.003, "structure_before_relaxing": {"cell_A": [[7.836, 0.0, 0.0], [0.0, 7.836, 0.0], [0.0, 0.0, 10.897]], "symbols": ["Si", "Si", "Si", "Si", "Ge", "Si", "Si", "Ge", "Si", "Si", "Si", "Si", "Si", "Ge", "Si", "Si", "Ge", "Si", "Si", "Si", "Ge", "Ge", "Ge", "Si", "Si", "Si", "Ge", "Si", "Si", "Si", "Ge", "Si"], "positions_A": [[0.0, 0.0, 0.681], [1.959, 0.0, 2.043], [1.959, 1.959, 3.405], [0.0, 1.959, 4.767], [0.0, 0.0, 6.129], [1.959, 0.0, 7.491], [1.959, 1.959, 8.853], [0.0, 1.959, 10.215], [0.0, 3.918, 0.681], [1.959, 3.918, 2.043], [1.959, 5.877, 3.405], [0.0, 5.877, 4.767], [0.0, 3.918, 6.129], [1.959, 3.918, 7.491], [1.959, 5.877, 8.853], [0.0, 5.877, 10.215], [3.918, 0.0, 0.681], [5.877, 0.0, 2.043], [5.877, 1.959, 3.405], [3.918, 1.959, 4.767], [3.918, 0.0, 6.129], [5.877, 0.0, 7.491], [5.877, 1.959, 8.853], [3.918, 1.959, 10.215], [3.918, 3.918, 0.681], [5.877, 3.918, 2.043], [5.877, 5.877, 3.405], [3.918, 5.877, 4.767], [3.918, 3.918, 6.129], [5.877, 3.918, 7.491], [5.877, 5.877, 8.853], [3.918, 5.877, 10.215]]}, "structure_after_relaxing": {"cell_A": [[7.836, 0.0, 0.0], [0.0, 7.836, 0.0], [0.0, 0.0, 10.888]], "symbols": ["Si", "Si", "Si", "Si", "Ge", "Si", "Si", "Ge", "Si", "Si", "Si", "Si", "Si", "Ge", "Si", "Si", "Ge", "Si", "Si", "Si", "Ge", "Ge", "Ge", "Si", "Si", "Si", "Ge", "Si", "Si", "Si", "Ge", "Si"], "positions_A": [[0.006, -0.021, 0.713], [1.937, -0.003, 2.079], [1.955, 1.974, 3.393], [0.004, 1.988, 4.733], [0.038, 0.004, 6.1], [1.964, -0.0, 7.527], [1.98, 1.946, 8.851], [0.03, 1.962, 10.239], [0.014, 3.938, 0.71], [1.961, 3.921, 2.047], [1.959, 5.862, 3.399], [0.028, 5.848, 4.754], [-0.012, 3.915, 6.099], [1.96, 3.918, 7.48], [1.957, 5.89, 8.874], [0.025, 5.873, 10.245], [3.91, 0.004, 0.693], [5.898, 0.02, 2.047], [5.881, 1.966, 3.39], [3.914, 1.984, 4.727], [3.881, -0.001, 6.093], [5.873, -0.005, 7.48], [5.854, 1.996, 8.85], [3.889, 1.987, 10.218], [3.902, 3.916, 0.69], [5.874, 3.898, 2.015], [5.878, 5.87, 3.396], [3.891, 5.852, 4.747], [3.931, 3.919, 6.092], [5.877, 3.923, 7.433], [5.88, 5.839, 8.873], [3.893, 5.85, 10.224]]}}, "second_layer": {"material": "Si0.5Ge0.5", "cell": "one special quasirandom structure of 32 atoms", "unstrained_a_by_Vegards_law_A": 5.541, "mean_strain_in_plane_percent": 0.0, "strain_along_growth_axis_percent": -0.26, "mean_tensile_stress_in_plane_GPa": 0.2, "mean_bond_lengths_A": {"Ge–Ge": 2.439, "Si–Ge": 2.396, "Si–Si": 2.359}, "band_gap_eV": {"HSE06": 1.027, "HSE06 with spin–orbit coupling": 0.968}, "HSE06_valleys_above_conduction_edge_eV": {"Δ": [0.06, 0.06, 0.0], "X": [0.2, 0.2, 0.13], "L": [0.46, 0.46, 0.46, 0.46], "Γ": [1.49]}, "splitting_of_top_two_valence_bands_from_its_parents_under_this_strain_eV": 0.0, "small_cells_own_highest_level_above_the_valence_edge_eV": 0.003, "structure_before_relaxing": {"cell_A": [[7.836, 0.0, 0.0], [0.0, 7.836, 0.0], [0.0, 0.0, 11.082]], "symbols": ["Ge", "Si", "Ge", "Ge", "Ge", "Ge", "Si", "Ge", "Si", "Si", "Si", "Ge", "Si", "Ge", "Ge", "Ge", "Ge", "Si", "Si", "Si", "Ge", "Ge", "Ge", "Si", "Si", "Si", "Ge", "Si", "Si", "Ge", "Si", "Si"], "positions_A": [[0.0, 0.0, 0.693], [1.959, 0.0, 2.078], [1.959, 1.959, 3.463], [0.0, 1.959, 4.848], [0.0, 0.0, 6.234], [1.959, 0.0, 7.619], [1.959, 1.959, 9.004], [0.0, 1.959, 10.389], [0.0, 3.918, 0.693], [1.959, 3.918, 2.078], [1.959, 5.877, 3.463], [0.0, 5.877, 4.848], [0.0, 3.918, 6.234], [1.959, 3.918, 7.619], [1.959, 5.877, 9.004], [0.0, 5.877, 10.389], [3.918, 0.0, 0.693], [5.877, 0.0, 2.078], [5.877, 1.959, 3.463], [3.918, 1.959, 4.848], [3.918, 0.0, 6.234], [5.877, 0.0, 7.619], [5.877, 1.959, 9.004], [3.918, 1.959, 10.389], [3.918, 3.918, 0.693], [5.877, 3.918, 2.078], [5.877, 5.877, 3.463], [3.918, 5.877, 4.848], [3.918, 3.918, 6.234], [5.877, 3.918, 7.619], [5.877, 5.877, 9.004], [3.918, 5.877, 10.389]]}, "structure_after_relaxing": {"cell_A": [[7.836, 0.0, 0.0], [0.0, 7.836, 0.0], [0.0, 0.0, 11.053]], "symbols": ["Ge", "Si", "Ge", "Ge", "Ge", "Ge", "Si", "Ge", "Si", "Si", "Si", "Ge", "Si", "Ge", "Ge", "Ge", "Ge", "Si", "Si", "Si", "Ge", "Ge", "Ge", "Si", "Si", "Si", "Ge", "Si", "Si", "Ge", "Si", "Si"], "positions_A": [[0.0, -0.0, 0.748], [1.976, -0.028, 2.099], [1.989, 1.974, 3.428], [-0.031, 1.99, 4.814], [-0.0, 0.0, 6.221], [1.977, 0.031, 7.628], [1.989, 1.977, 9.006], [0.031, 1.989, 10.385], [0.0, 3.918, 0.743], [1.973, 3.946, 2.046], [1.99, 5.862, 3.428], [0.031, 5.846, 4.814], [-0.0, 3.918, 6.218], [1.974, 3.888, 7.569], [1.989, 5.86, 9.006], [-0.031, 5.847, 10.385], [3.918, 0.0, 0.689], [5.86, 0.028, 2.099], [5.847, 1.974, 3.428], [3.946, 1.989, 4.813], [3.918, -0.0, 6.162], [5.859, -0.031, 7.628], [5.848, 1.976, 9.006], [3.89, 1.989, 10.383], [3.918, 3.918, 0.689], [5.863, 3.89, 2.046], [5.847, 5.862, 3.428], [3.89, 5.847, 4.813], [3.918, 3.918, 6.164], [5.862, 3.948, 7.569], [5.847, 5.859, 9.006], [3.946, 5.847, 10.383]]}}, "superlattice_before_relaxing": {"cell_A": [[7.836, 0.0, 0.0], [0.0, 7.836, 0.0], [0.0, 0.0, 32.911]], "symbols": ["Si", "Si", "Si", "Si", "Ge", "Si", "Si", "Ge", "Si", "Si", "Si", "Si", "Si", "Ge", "Si", "Si", "Ge", "Si", "Si", "Si", "Ge", "Ge", "Ge", "Si", "Si", "Si", "Ge", "Si", "Si", "Si", "Ge", "Si", "Si", "Si", "Si", "Si", "Si", "Si", "Si", "Si", "Ge", "Si", "Si", "Si", "Si", "Si", "Ge", "Si", "Ge", "Si", "Ge", "Ge", "Ge", "Ge", "Si", "Ge", "Si", "Si", "Si", "Ge", "Si", "Ge", "Ge", "Ge", "Ge", "Si", "Si", "Si", "Ge", "Ge", "Ge", "Si", "Si", "Si", "Ge", "Si", "Si", "Ge", "Si", "Si", "Ge", "Si", "Ge", "Ge", "Si", "Si", "Si", "Ge", "Ge", "Si", "Si", "Si", "Si", "Si", "Ge", "Si"], "positions_A": [[0.006, 7.815, 0.713], [1.937, 7.833, 2.079], [1.955, 1.974, 3.393], [0.004, 1.988, 4.733], [0.038, 0.004, 6.1], [1.964, 0.0, 7.527], [1.98, 1.946, 8.851], [0.03, 1.962, 10.239], [0.014, 3.938, 0.71], [1.961, 3.921, 2.047], [1.959, 5.862, 3.399], [0.028, 5.848, 4.754], [7.824, 3.915, 6.099], [1.96, 3.918, 7.48], [1.957, 5.89, 8.874], [0.025, 5.873, 10.245], [3.91, 0.004, 0.693], [5.898, 0.02, 2.047], [5.881, 1.966, 3.39], [3.914, 1.984, 4.727], [3.881, 7.836, 6.093], [5.873, 7.831, 7.48], [5.854, 1.996, 8.85], [3.889, 1.987, 10.218], [3.902, 3.916, 0.69], [5.874, 3.898, 2.015], [5.878, 5.87, 3.396], [3.891, 5.852, 4.747], [3.931, 3.919, 6.092], [5.877, 3.923, 7.433], [5.88, 5.839, 8.873], [3.893, 5.85, 10.224], [0.006, 7.815, 11.601], [1.937, 7.833, 12.967], [1.955, 1.974, 14.281], [0.004, 1.988, 15.621], [0.014, 3.938, 11.598], [1.961, 3.921, 12.935], [1.959, 5.862, 14.287], [0.028, 5.848, 15.642], [3.91, 0.004, 11.581], [5.898, 0.02, 12.935], [5.881, 1.966, 14.278], [3.914, 1.984, 15.615], [3.902, 3.916, 11.578], [5.874, 3.898, 12.903], [5.878, 5.87, 14.284], [3.891, 5.852, 15.635], [0.0, 7.836, 17.08], [1.976, 7.808, 18.431], [1.989, 1.974, 19.76], [7.806, 1.99, 21.147], [7.836, 0.0, 22.553], [1.977, 0.031, 23.96], [1.989, 1.977, 25.338], [0.031, 1.989, 26.717], [0.0, 3.918, 17.075], [1.973, 3.946, 18.378], [1.99, 5.862, 19.76], [0.031, 5.846, 21.147], [0.0, 3.918, 22.55], [1.974, 3.888, 23.901], [1.989, 5.86, 25.339], [7.805, 5.847, 26.717], [3.918, 0.0, 17.021], [5.86, 0.028, 18.431], [5.847, 1.974, 19.76], [3.946, 1.989, 21.145], [3.918, 0.0, 22.494], [5.859, 7.806, 23.96], [5.848, 1.976, 25.339], [3.89, 1.989, 26.715], [3.918, 3.918, 17.021], [5.863, 3.89, 18.378], [5.847, 5.862, 19.76], [3.89, 5.847, 21.145], [3.918, 3.918, 22.496], [5.862, 3.948, 23.901], [5.847, 5.859, 25.338], [3.946, 5.847, 26.715], [0.0, 7.836, 28.133], [1.976, 7.808, 29.484], [1.989, 1.974, 30.813], [7.806, 1.99, 32.199], [0.0, 3.918, 28.127], [1.973, 3.946, 29.431], [1.99, 5.862, 30.813], [0.031, 5.846, 32.199], [3.918, 0.0, 28.074], [5.86, 0.028, 29.484], [5.847, 1.974, 30.813], [3.946, 1.989, 32.198], [3.918, 3.918, 28.074], [5.863, 3.89, 29.431], [5.847, 5.862, 30.813], [3.89, 5.847, 32.198]]}, "superlattice_after_relaxing": {"cell_A": [[7.836, 0.0, 0.0], [0.0, 7.836, 0.0], [0.0, 0.0, 32.911]], "symbols": ["Si", "Si", "Si", "Si", "Ge", "Si", "Si", "Ge", "Si", "Si", "Si", "Si", "Si", "Ge", "Si", "Si", "Ge", "Si", "Si", "Si", "Ge", "Ge", "Ge", "Si", "Si", "Si", "Ge", "Si", "Si", "Si", "Ge", "Si", "Si", "Si", "Si", "Si", "Si", "Si", "Si", "Si", "Ge", "Si", "Si", "Si", "Si", "Si", "Ge", "Si", "Ge", "Si", "Ge", "Ge", "Ge", "Ge", "Si", "Ge", "Si", "Si", "Si", "Ge", "Si", "Ge", "Ge", "Ge", "Ge", "Si", "Si", "Si", "Ge", "Ge", "Ge", "Si", "Si", "Si", "Ge", "Si", "Si", "Ge", "Si", "Si", "Ge", "Si", "Ge", "Ge", "Si", "Si", "Si", "Ge", "Ge", "Si", "Si", "Si", "Si", "Si", "Ge", "Si"], "positions_A": [[0.005, 7.842, 0.705], [1.941, 7.843, 2.061], [1.96, 1.977, 3.384], [0.005, 1.989, 4.724], [0.041, 0.003, 6.095], [1.964, -0.001, 7.531], [1.98, 1.946, 8.858], [0.032, 1.963, 10.25], [0.0, 3.912, 0.699], [1.964, 3.91, 2.016], [1.957, 5.859, 3.371], [0.033, 5.848, 4.743], [7.825, 3.915, 6.094], [1.96, 3.918, 7.482], [1.956, 5.89, 8.881], [0.026, 5.872, 10.256], [3.913, 0.005, 0.667], [5.895, 0.021, 2.036], [5.877, 1.965, 3.385], [3.914, 1.984, 4.725], [3.877, 7.833, 6.089], [5.873, 7.829, 7.479], [5.854, 1.997, 8.855], [3.887, 1.988, 10.229], [3.918, 3.913, 0.664], [5.872, 3.898, 2.013], [5.879, 5.872, 3.392], [3.885, 5.851, 4.735], [3.93, 3.921, 6.089], [5.877, 3.924, 7.432], [5.88, 5.837, 8.881], [3.892, 5.849, 10.235], [0.006, 7.814, 11.615], [1.935, 7.83, 12.983], [1.951, 1.966, 14.301], [0.003, 1.987, 15.649], [0.017, 3.94, 11.614], [1.959, 3.924, 12.964], [1.957, 5.869, 14.322], [0.017, 5.85, 15.675], [3.91, 0.003, 11.595], [5.899, 0.021, 12.953], [5.884, 1.971, 14.295], [3.915, 1.982, 15.628], [3.898, 3.916, 11.595], [5.875, 3.897, 12.914], [5.878, 5.865, 14.3], [3.901, 5.855, 15.663], [0.002, 7.842, 17.031], [1.967, 7.821, 18.411], [1.984, 1.975, 19.752], [7.801, 1.991, 21.137], [7.836, -0.001, 22.545], [1.979, 0.032, 23.956], [1.992, 1.978, 25.339], [0.032, 1.991, 26.722], [0.003, 3.913, 17.024], [1.968, 3.933, 18.354], [1.986, 5.861, 19.729], [0.034, 5.845, 21.131], [-0.0, 3.919, 22.541], [1.976, 3.887, 23.895], [1.99, 5.86, 25.339], [7.804, 5.846, 26.721], [3.916, 0.008, 17.014], [5.869, 0.024, 18.406], [5.851, 1.975, 19.733], [3.95, 1.989, 21.125], [3.919, -0.001, 22.48], [5.858, 7.804, 23.956], [5.846, 1.977, 25.339], [3.89, 1.992, 26.724], [3.915, 3.911, 17.0], [5.868, 3.894, 18.347], [5.851, 5.861, 19.74], [3.888, 5.847, 21.12], [3.919, 3.919, 22.48], [5.861, 3.95, 23.895], [5.845, 5.858, 25.34], [3.947, 5.844, 26.723], [-0.0, 7.835, 28.14], [1.977, 7.804, 29.492], [1.987, 1.969, 30.817], [7.816, 1.961, 32.222], [-0.0, 3.919, 28.138], [1.969, 3.951, 29.449], [1.987, 5.867, 30.84], [0.023, 5.875, 32.234], [3.918, -0.001, 28.08], [5.859, 0.03, 29.493], [5.849, 1.968, 30.835], [3.936, 1.987, 32.209], [3.919, 3.919, 28.092], [5.867, 3.889, 29.452], [5.849, 5.869, 30.828], [3.897, 5.85, 32.219]]}, "run_times": ["r²SCAN+rVV10 relaxation of a strained layer in VASP, 2 runs (32 atoms): 937 to 987 s each on 16 vCPUs (AMD EPYC, Intel Xeon).", "r²SCAN and HSE06 levels of a strained layer in VASP, 2 runs (32 atoms): 775 to 923 s each on 16 vCPUs (AMD EPYC, Intel Xeon).", "r²SCAN levels of a strained layer, without and with spin–orbit coupling, in VASP, 2 runs (32 atoms): 412 to 814 s each on 16 vCPUs (AMD EPYC, Intel Xeon).", "r²SCAN relaxation of the superlattice in VASP (96 atoms): 574 s on 60 vCPUs (AMD EPYC)."]}